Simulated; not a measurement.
{"formula": "UH12C8O6", "space_group": "P-1", "property": "Bader charges", "method": {"name": "r²SCAN+rVV10, with Bader's analysis of the density", "program": "our DFT code", "known_error": "In our tests on over 100 crystals, our DFT code's and VASP's mean charges of an element differed by 0.01 e in the median, and by about 0.3 e at most, in perchlorates, where our DFT code's match a calculation with all the electrons."}, "notes": ["Sites are numbered by element in the order of the structure's list, and are given only where an element's atoms differ by 0.05 e or more.", "A Bader charge is not an oxidation state: in a salt it's usually smaller, and in an alloy it also counts how the atoms share the space.", "Our own script averages the atoms' charges, and gives any maximum of the density on a bond between two like atoms of a non-metal or metalloid to those atoms.", "The values leave out spin–orbit coupling.", "The remaining notes are on the crystal's structure and ground state.", "The gap in r²SCAN+rVV10 is typically 20 to 30% too narrow, by our tests.", "With spin–orbit coupling a gap in r²SCAN+rVV10 is usually too narrow, so it needn't be nearer the real one than the gap without."], "structure": {"cell": {"a": 4.365, "b": 5.372, "c": 10.487, "alpha": 80.05, "beta": 80.95, "gamma": 85.37}, "sites": [["U", "1a", 0, 0, 0], ["H", "2i", 0.1954, 0.7815, 0.6845], ["H", "2i", 0.2144, 0.5681, 0.3398], ["H", "2i", 0.213, 0.1805, 0.5163], ["H", "2i", 0.2975, 0.5913, 0.5626], ["H", "2i", 0.3056, -0.0017, 0.3908], ["H", "2i", 0.3145, 0.3812, 0.2198], ["C", "2i", 0.3932, 0.6966, 0.6264], ["C", "2i", 0.4092, 0.096, 0.456], ["C", "2i", 0.416, 0.4822, 0.2838], ["C", "2i", 0.4157, 0.3063, 0.8027], ["O", "2i", 0.0502, 0.738, 0.9161], ["O", "2i", 0.149, 0.2553, 0.7877], ["O", "2i", 0.4654, 0.8295, 0.1016]], "relaxed_in": "r²SCAN+rVV10", "starting_structure": "a measured one from the Crystallography Open Database"}, "values": {"mean_charges_e": {"U": 3.09, "H": 0.02, "C": 0.43, "O": -1.13}, "charges_of_unlike_sites_e": {"H1": 0.03, "H2": 0.07, "H3": -0.01, "H4": -0.01, "H5": -0.02, "H6": 0.08, "C1": 0.04, "C2": 0.03, "C3": 0.0, "C4": 1.63, "O1": -0.9, "O2": -1.23, "O3": -1.26}, "mean_basin_volumes_Å3": {"U": 14.7, "H": 6.1, "C": 7.2, "O": 15.3}}, "ground_state": {"method": "r²SCAN+rVV10", "program": "our DFT code", "energy_above_hull_meV_per_atom": 107, "magnetic_order": "none"}, "notes_on_the_results": {"notes": ["The remaining notes are on the crystal's structure and ground state.", "Its volume ends 6% smaller than in the measured structure from which it began. The calculation leaves out thermal and zero-point expansion."]}, "run_times": {"this_property": ["Our DFT code, r²SCAN+rVV10 single point with Bader charges (27 atoms, 180 k-points): 26 s on 16 vCPUs (AMD EPYC)."]}}